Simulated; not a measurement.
{"formula": "Hf2S", "space_group": "P6_3/mmc", "property": "plasma frequency and Fermi velocity", "method": {"name": "r²SCAN", "program": "The DFT code and BoltzTraP2 26.3.1", "known_error": "In our tests on 28 metals, its plasma frequencies missed the measured ones by 13% in the median and were mostly too high, most of all in the magnets Fe and FeSn, at 1.7 and 2.6 times the measured."}, "notes": ["BoltzTraP2 interpolated the bands from 375 irreducible k-points. The sums over the Fermi surface are at 300 K, without spin–orbit coupling. The plasma frequency is Drude's, unscreened. All electrons are taken to have one mean free path λ, which isn't calculated. Correlations that make electrons heavier are left out."], "structure": {"cell": {"a": 3.381, "c": 11.739}, "sites": [["Hf", "4f", "1/3", "2/3", 0.1005], ["S", "2b", 0, 0, 0.25]], "relaxed_in": "r²SCAN", "starting_structure": "a calculated one from the Materials Project"}, "values": {"plasma_frequency_eV": 3.0, "rms_fermi_velocity_1e5_m_per_s": 4.22, "resistivity_times_mean_free_path_1e-16_ohm_m2": 24.7, "lowest_plasma_frequency_eV": 2.98, "highest_plasma_frequency_eV": 3.03, "resistivity_times_mean_free_path_along_best_axis_1e-16_ohm_m2": 23.9, "resistivity_times_mean_free_path_along_worst_axis_1e-16_ohm_m2": 26.4}, "ground_state": {"method": "r²SCAN", "program": "dft", "energy_above_hull_meV_per_atom": 0, "magnetic_order": "none"}, "notes_on_the_results": {"notes": ["The plasma frequency is 2.98 eV in the ab plane and 3.03 along c, with a root mean square of 3.00.", "The resistivity times λ is 23.9 × 10⁻¹⁶ Ω m² in the ab plane and 26.4 along c, with a harmonic mean of 24.7."]}, "run_times": {"this_property": ["r²SCAN single point with band energies, 2 runs (6 atoms, 576 k-points): 10 s (bands at 72 k-points) and 11 s (bands at 160 k-points) on 4 vCPUs (AMD EPYC).", "r²SCAN single point with band energies, 3 runs (6 atoms, 576 k-points): from 6 s to 8 s (both of those: bands at 320 k-points) on 16 vCPUs (AMD EPYC), summing to 22 s.", "BoltzTraP2, band interpolation and Boltzmann transport, 3 runs (6 atoms, 6 bands): from 4 s (72 irreducible k-points) to 6 s (375 irreducible k-points) on 4 vCPUs (AMD EPYC), summing to 15 s.", "Together these used 8.3 vCPU-minutes."]}}